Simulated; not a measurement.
{"property": "adsorption energy", "adsorbate": "butane", "adsorbate_name": "butane", "adsorbate_formula": "C4H10", "surface": "bare Cu(111)", "series": ["Adsorption of butyl compounds, BuX, on bare Cu(111), changing the head group X", "Adsorption of the straight alkanes on bare Cu(111), changing the chain's length", "Adsorption of butane on the metals, nitrides and oxides that meet in selective deposition, changing the surface"], "definition": "The energy of the slab with one adsorbate, less those of the relaxed clean slab and the free adsorbate, so that a negative one means binding. It has no zero-point, thermal or spin–orbit term.", "method": "Plane-wave PAW DFT, with a dipole correction and Gaussian smearing of 0.2 eV, extrapolated to none. r²SCAN+rVV10 relaxed the slabs at a cutoff of 570 eV with a shifted 2×2 mesh, and their energies are single points with a shifted 4×4 mesh. rev-vdW-DF2 and vdW-DF2 each relaxed the lowest structure and its references again, with no search of its own (so a looser form may be lower in it) and with the slab scaled to its own lattice, at 510 eV (570 for vdW-DF2). The free adsorbate is in a box, at Γ with 0.01 eV of smearing, relaxed from a conformer that the learned potential OrbMol chose. The DFT code's cutoffs are the middle of a smooth edge, and its single points have its search for lower electronic states. The slab's runs have no spin.", "slab": "The slab was cut from the bulk crystal, with 4 atomic layers. The lowest 2 are held at the bulk's places. Its cell has 64 Cu, and one adsorbate on one side, which is 1.14 per nm².", "search": "The learned potential PET-MAD with D3 and another learned potential proposed poses from 240 starts and 48 further moves. DFT took a few steps in 10 trials, and went on to relax 3. The search was for the whole molecule, and didn't look for its reactions, whose products may lie much lower. Starts were put in contact, so a barrier may lie between the gas and a structure here.", "known_errors": "Against 16 measured energies of NH₃ and small organic molecules on Cu, Ag, Au and Pt, r²SCAN+rVV10 failed our check. It missed them by 0.22 eV on average (31% of their mean), always binding too strongly, and changes between like cases by 0.22 eV (42%). The other methods' errors in the energies were 11% in rev-vdW-DF2, 34% in vdW-DF2 and 55% in RPBE (4 cases). Against the RPA on its own structures, on Cu, Ru, Mo and TiN, r²SCAN+rVV10 bound molecules more strongly by 0.42 eV on average (44%, in 38 cases), and atoms and radicals by 0.45 eV (12%, in 17). rev-vdW-DF2 did so by 21% and 13%. In 70 random cases, two searches that were at least as thorough as this one differed by over 0.05 eV in five (by up to 1.2 eV, or about 50%), and in a sixth only one of them found a minimum with the molecule whole. So a lower structure is missed in a few per cent or more. In 25 cases, 1.3 to 2 times the area moved the energy by 0.02 eV on average (1%), and 0.19 at most. On ten metallic faces two more held layers moved CO's and O's energies by 0.06 eV on average (2%), and by 0.13 at most.", "adsorption_energy_eV": {"r²SCAN+rVV10": -0.52, "rev-vdW-DF2": -0.4, "vdW-DF2": -0.36}, "agreement": "The 3 functionals agree on the sign. They span 0.16 eV, or 31% of r²SCAN+rVV10's value.", "log10_of_the_desorption_rate_per_s": {"about": "Only an estimate, which takes the binding energy for the barrier. Its prefactor of 1e16 per second is assumed, and could be off by two or three powers of ten. Each 0.1 eV of error in the energy is about another, and r²SCAN+rVV10 mostly binds too strongly, so the true rate is probably higher, and may lie outside the range. A reaction may come first.", "150 °C": {"r²SCAN+rVV10": 10, "range_over_the_functionals": [10, 12]}, "300 °C": {"r²SCAN+rVV10": 11, "range_over_the_functionals": [11, 13]}}, "in_r²SCAN+rVV10": {"geometry": {"about": "A bond here is a distance within 0.4 Å of the sum of two covalent radii, or 0.3 Å with H.", "binding": "No atom of it is within bonding distance of the surface, and it has no ordinary hydrogen bond.", "pair_that_comes_nearest_to_a_bond_ang": {"adsorbate H to surface Cu": 2.37}, "height_of_its_lowest_C_over_the_outermost_Cu_ang": 3.27, "its_most_changed_bonds_free_and_adsorbed_ang": {"C–H": [[1.096, 1.106], [1.096, 1.106], [1.092, 1.1], [1.092, 1.1]]}, "largest_move_in_the_slab_but_for_H_ang": {"Cu": 0.01}, "shortest_distance_to_its_periodic_images_ang": 4.45}, "parts_of_the_energy_eV": {"straining_the_slab": 0.0, "straining_the_adsorbate": 0.01, "between_its_periodic_images_without_the_slab": 0.0, "joining_the_two_in_those_shapes": -0.53}, "rVV10's_term_within_the_whole_eV": -0.35, "bader_charges_e": {"net_on_the_adsorbate's_atoms": -0.05}, "dipole_of_the_free_adsorbate_debye": 0.0, "work_function_clean_and_covered_eV": [4.93, 4.41], "d_band_centre_of_the_clean_site_from_the_fermi_level_eV": {"Cu": -2.6}, "other_relaxed_structures": [{"binding": "Its H is near enough to the surface's Cu for a long or partial bond.", "closest_bonds": ["adsorbate H (which had bonds to 1 C) to surface Cu, 2.04 Å"], "energy_from_the_same_zero_eV": -0.44}], "structure": {"about": "In Å, from the slab's nearest atom, with z along the outward normal.", "cell_ang": [[10.07, 0.0, 0.0], [-5.035, 8.721, 0.0], [0.0, 0.0, 27.0]], "adsorbate": ["C -2.54 0.56 3.28", "C -1.31 1.46 3.27", "C 0.00 0.69 3.27", "C 1.22 1.59 3.28", "H -2.57 -0.05 4.19", "H -2.51 -0.14 2.43", "H -3.47 1.12 3.21", "H -1.34 2.11 2.38", "H -1.34 2.14 4.13", "H 0.03 0.04 2.37", "H 0.02 -0.01 4.12", "H 1.20 2.29 2.44", "H 2.15 1.02 3.21", "H 1.26 2.18 4.20"], "nearest_atoms_of_the_slab": ["Cu 0.00 0.00 0.00", "Cu -1.27 2.19 0.00", "Cu -2.53 0.00 0.00", "Cu 1.26 2.19 0.00", "Cu 2.52 0.00 -0.01", "Cu -3.78 2.19 -0.01", "Cu -1.26 -2.18 0.00", "Cu -3.78 -2.18 0.00", "Cu 0.00 4.37 0.00", "Cu 2.52 4.37 0.00", "Cu 1.26 -2.18 0.00", "Cu -2.52 4.37 0.00", "Cu -5.04 0.01 0.00", "Cu 3.78 2.19 0.00"]}}, "as_the_other_functionals_relaxed_it": {"rev-vdW-DF2": {"lattice_longer_by_percent": 1.3, "distance_from_its_H_to_Cu_ang": 2.5}, "vdW-DF2": {"lattice_longer_by_percent": 5.4, "distance_from_its_H_to_Cu_ang": 2.83}}, "orbital_levels_from_the_vacuum_eV": {"about": "An empty level within 1.2 eV of the vacuum is left out.", "r²SCAN+rVV10": {"free_adsorbate": {"highest_filled": -7.85}}}, "runs_below": "They are those on the slab with its adsorbate, and any that ran out of memory. The references' had like inputs, and are left out with their warnings. The first steps were stopped after six on purpose, which the DFT code can call a failure.", "run_times": ["relaxations with a learned potential, and not DFT (78 atoms): 16 s on one shared H100.", "search for poses with the learned potential PET-MAD-S 1.6.0 and D3 (78 atoms): 1,127 s on 16 vCPUs (Intel Xeon).", "r²SCAN+rVV10 first steps from several poses in the DFT code, 3 runs (78 atoms): 500 to 1,076 s each on 8 vCPUs (AMD EPYC).", "r²SCAN+rVV10 relaxation, 3 runs (78 atoms): 112 to 812 s each on 8 vCPUs (AMD EPYC, Intel Xeon).", "r²SCAN+rVV10 single point, 2 runs (78 atoms): 261 to 280 s each on 16 vCPUs (AMD EPYC).", "rev-vdW-DF2 relaxation (78 atoms): 650 s on 8 vCPUs (AMD EPYC).", "rev-vdW-DF2 single point (78 atoms): 108 s on 16 vCPUs (AMD EPYC).", "vdW-DF2 relaxation (78 atoms): 983 s on 8 vCPUs (AMD EPYC).", "vdW-DF2 single point (78 atoms): 106 s on 16 vCPUs (AMD EPYC)."]}